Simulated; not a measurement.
{"formula": "Cu6GeWSe8", "space_group": "P6_3mc", "property": "band gap", "method": {"name": "HSE06, without phonons or spin–orbit coupling, but for the values that name the coupling", "program": "dft", "known_error": "In our tests on nine compounds of Cu with an early transition metal, HSE06 was usually too wide, by 0.3 eV on average, and in two such oxides of Ag it was within 0.25."}, "notes": ["Whether the gap is direct is left open, since the calculated cell is nearly 4 copies of a smaller one, whose bands it folds together.", "The change that spin–orbit coupling makes to the gap is from HSE06 made self-consistent with it."], "structure": {"cell": {"a": 7.874, "c": 12.922}, "sites": [["Cu", "6c", 0.165, 0.835, 0], ["Cu", "6c", 0.5002, 0.4998, 0.254], ["Ge", "2a", 0, 0, 0.25], ["W", "2b", "1/3", "2/3", 0.879], ["Se", "2a", 0, 0, 0.4355], ["Se", "2b", "1/3", "2/3", 0.6937], ["Se", "6c", 0.167, 0.833, 0.1874], ["Se", "6c", 0.4992, 0.5008, 0.9399]], "relaxed_in": "r²SCAN", "starting_structure": "a guess, made by putting other elements into another crystal's structure, and relaxing or resizing it with learned potentials"}, "values": {"band_gap_eV": 1.39, "gap_type": null, "least_direct_gap_eV": null, "band_gap_with_spin_orbit_eV": 1.33}, "measured": ["Measured on Cu6GeWSe8 (hexagonal): band gap 1.59 eV (polycrystal)."], "ground_state": {"method": "r²SCAN", "program": "dft", "energy_above_hull_meV_per_atom": 0, "band_gap_eV": 0.64, "band_gap_with_spin_orbit_eV": 0.61, "magnetic_order": "none"}, "run_times": {"this_property": ["HSE06 single point with band energies (32 atoms, 18 k-points, bands at 3 k-points): 2.3 min on 32 vCPUs (Intel Xeon).", "HSE06 single point (32 atoms, 18 k-points): 70 s on 32 vCPUs (Intel Xeon).", "HSE06+SOC single point (32 atoms, 18 k-points): 11 min on 32 vCPUs (Intel Xeon).", "Together these used 7.7 vCPU-hours."]}}